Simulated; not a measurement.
{"material": "amorphous Hf₀.₈Si₀.₂O₂ on GaAs", "family": "amorphous insulators on silicon, germanium and other cubic channels", "design": {"channel": "GaAs", "host": "Hf", "guest": "Si", "share": 0.2, "nitrogen": 0}, "what": "one periodic stack of amorphous Hf₀.₈Si₀.₂O₂ and GaAs(001), with two interfaces", "formula": "Ga48Hf36As40O102Si9", "method": "A stack is periodic, with two abrupt interfaces on GaAs(001), and has no native oxide, interlayer, hydrogen or fixed charge. Both of the channel's faces end in Ga. The insulator has just enough extra anions to take the electrons of the faces' cut bonds. The insulator was melted and quenched between the faces by the learned potential PET-MAD, with every mass set to 25 u, under restraints that keep the channel whole, its back bonds free of anions, the anions apart and the film unpolarised. Then r²SCAN relaxed it for up to about eight steps at one k-point, with the channel's inner planes held, and lined up the two sides by the potentials at their atoms. The insulator's edges are medians over 6 cells of the glass alone, which PET-MAD quenched and r²SCAN relaxed. They are from PBE0 with 1/ε∞ of exact exchange, in one snapshot of PET-MAD's zero-point and 300 K vibrations. The channel's edges are HSE06's at r²SCAN's lattice, with the valence edge raised as spin–orbit coupling raises r²SCAN's. The code is our DFT code, but for the channel's lattice and spin–orbit shift and the glass's ε∞, which are VASP's.", "check_against_measurements": {"summary": "This method failed its check, against internal photoemission from one group on 12 channels and photoemission from seven groups on silicon. Between channels, a change in the insulator's conduction edge over the channel's valence edge was 0.68 eV off (root mean square), where 0.5 was allowed and predicting no change gives 0.70. A change of insulator was 0.69 eV off for electrons, against 0.64, and 0.87 for holes, against 0.92. Without silica, both were about twice as far off as predicting no change. Against internal photoemission, the conduction edges of insulators other than silica lay 0.5 eV too low on silicon, on average, and 0.5 eV too high on germanium. Barriers for holes were 0.7 eV too high on average, and Al₂O₃'s and HfO₂'s on silicon 0.9 to 2.3 eV too high. Nine of the alloy channels weren't compared, SiGe among them. The channel's gap, which the barrier for electrons subtracts, is unchecked, as are the density, the permittivity and the bonds.", "properties": {}}, "caveats": ["The potential feels no long-range field, and it sets where the ions near the interface end up, and so the interface's dipole. Melting eight pairs again in r²SCAN moved their mean barriers by up to 0.7 eV, and the standard errors leave that out.", "A stack has a gap if r²SCAN gives it over 0.3 eV at its one k-point. The others are averaged in, and the mean is unsound if they are the majority.", "By our own rule, a cell is partly crystallised if its cations' strongest Bragg peak is over half a perfect crystal's. Glassy ones have 0.15 to 0.4 of it, and some lie between.", "The hybrid's gaps of these glasses can miss those of real films by about 2 eV either way. Silica's is 9.9 eV against a measured 8.9 (Afanas'ev and Stesmans, 2000)."], "this_stack": {"electron_barrier_ev": 2.02, "hole_barrier_ev": 3.347, "r2scan_gap_at_one_k_point_ev": 1.71}, "mean_of_all_stacks": {"electron_barrier_ev": 2.361, "hole_barrier_ev": 3.006, "percent_with_a_gap": 90.0}, "partly_crystallised": false, "strongest_bragg_peak_of_the_cations": 0.218, "mean_atom_of_the_channel_faces": {"bonds_to_insulator_anions": 2.0, "bonds_to_insulator_cations": 0.0, "bonds_along_the_face": 0.0, "share_with_under_four_bonds": 0.0}, "largest_force_left_ev_angstrom": 0.347, "quench_ps": 13.8, "structure_from_learned_potential": {"lattice_angstrom": [[11.336, 0.0, 0.0], [0.0, 11.336, 0.0], [0.0, 0.0, 31.756]], "sites_fractional": [["Ga", 0.0265, 0.0062, 0.4349], ["Ga", 0.263, 0.2718, 0.4487], ["Ga", 0.9724, 0.4727, 0.4505], ["Ga", 0.2661, 0.7411, 0.4445], ["Ga", 0.4839, 0.9538, 0.4552], ["Ga", 0.783, 0.2432, 0.453], ["Ga", 0.486, 0.4799, 0.4461], ["Ga", 0.7995, 0.8146, 0.4514], ["As", 0.1243, 0.3804, 0.4029], ["As", 0.383, 0.1221, 0.41], ["As", 0.1347, 0.8583, 0.3984], ["As", 0.3894, 0.623, 0.3992], ["As", 0.6277, 0.3568, 0.4074], ["As", 0.8839, 0.1282, 0.3986], ["As", 0.6326, 0.8794, 0.4051], ["As", 0.8761, 0.6356, 0.4104], ["Ga", 0.0043, 0.2566, 0.356], ["Ga", 0.2552, 0.0022, 0.3597], ["Ga", 0.9977, 0.7443, 0.3575], ["Ga", 0.252, 0.5031, 0.3574], ["Ga", 0.5017, 0.2456, 0.3599], ["Ga", 0.7511, 0.0054, 0.3571], ["Ga", 0.5076, 0.7535, 0.3567], ["Ga", 0.7446, 0.4994, 0.3627], ["As", 0.125, 0.125, 0.3124], ["As", 0.375, 0.375, 0.3124], ["As", 0.125, 0.625, 0.3124], ["As", 0.375, 0.875, 0.3124], ["As", 0.625, 0.125, 0.3124], ["As", 0.875, 0.375, 0.3124], ["As", 0.625, 0.625, 0.3124], ["As", 0.875, 0.875, 0.3124], ["Ga", 0.0, 0.0, 0.2677], ["Ga", 0.25, 0.25, 0.2677], ["Ga", 0.0, 0.5, 0.2677], ["Ga", 0.25, 0.75, 0.2677], ["Ga", 0.5, 0.0, 0.2677], ["Ga", 0.75, 0.25, 0.2677], ["Ga", 0.5, 0.5, 0.2677], ["Ga", 0.75, 0.75, 0.2677], ["As", 0.125, 0.375, 0.2231], ["As", 0.375, 0.125, 0.2231], ["As", 0.125, 0.875, 0.2231], ["As", 0.375, 0.625, 0.2231], ["As", 0.625, 0.375, 0.2231], ["As", 0.875, 0.125, 0.2231], ["As", 0.625, 0.875, 0.2231], ["As", 0.875, 0.625, 0.2231], ["Ga", 0.0, 0.25, 0.1785], ["Ga", 0.25, 0.0, 0.1785], ["Ga", 0.0, 0.75, 0.1785], ["Ga", 0.25, 0.5, 0.1785], ["Ga", 0.5, 0.25, 0.1785], ["Ga", 0.75, 0.0, 0.1785], ["Ga", 0.5, 0.75, 0.1785], ["Ga", 0.75, 0.5, 0.1785], ["As", 0.125, 0.125, 0.1339], ["As", 0.375, 0.375, 0.1339], ["As", 0.125, 0.625, 0.1339], ["As", 0.375, 0.875, 0.1339], ["As", 0.625, 0.125, 0.1339], ["As", 0.875, 0.375, 0.1339], ["As", 0.625, 0.625, 0.1339], ["As", 0.875, 0.875, 0.1339], ["Ga", 0.9984, 0.0076, 0.0871], ["Ga", 0.2443, 0.2541, 0.0911], ["Ga", 0.9979, 0.5056, 0.0873], ["Ga", 0.2427, 0.7524, 0.0878], ["Ga", 0.4944, 0.0096, 0.0911], ["Ga", 0.7476, 0.251, 0.0871], ["Ga", 0.5006, 0.5037, 0.0875], ["Ga", 0.7528, 0.7433, 0.0907], ["As", 0.1274, 0.3778, 0.0428], ["As", 0.3746, 0.1434, 0.0477], ["As", 0.122, 0.8857, 0.0415], ["As", 0.3667, 0.6247, 0.0431], ["As", 0.6319, 0.3828, 0.0409], ["As", 0.871, 0.1296, 0.0381], ["As", 0.6262, 0.8776, 0.0532], ["As", 0.8668, 0.6231, 0.0409], ["Ga", 0.9909, 0.274, 0.9963], ["Ga", 0.2759, 0.9994, 0.0034], ["Ga", 0.9686, 0.7762, 0.0011], ["Ga", 0.2773, 0.4686, 0.9963], ["Ga", 0.4872, 0.2786, 0.9992], ["Ga", 0.7503, 0.9739, 0.0026], ["Ga", 0.4866, 0.7768, 0.0102], ["Ga", 0.7701, 0.4797, 0.9895], ["O", 0.1265, 0.8865, 0.768], ["Hf", 0.3523, 0.4251, 0.8993], ["O", 0.2634, 0.5061, 0.5638], ["Hf", 0.362, 0.6365, 0.7257], ["O", 0.648, 0.5447, 0.6632], ["O", 0.4529, 0.9469, 0.589], ["O", 0.3179, 0.726, 0.9374], ["O", 0.9576, 0.0909, 0.6446], ["O", 0.1085, 0.0504, 0.7082], ["O", 0.0668, 0.6703, 0.8048], ["O", 0.468, 0.6017, 0.894], ["Hf", 0.1743, 0.1498, 0.9076], ["Si", 0.7485, 0.4503, 0.645], ["O", 0.6123, 0.2731, 0.8095], ["O", 0.8335, 0.5294, 0.616], ["O", 0.2767, 0.5473, 0.8562], ["O", 0.2972, 0.677, 0.7819], ["O", 0.9978, 0.116, 0.5331], ["O", 0.0092, 0.5464, 0.8948], ["O", 0.0281, 0.4989, 0.506], ["Hf", 0.8641, 0.9472, 0.6229], ["Hf", 0.39, 0.6064, 0.5845], ["Si", 0.7439, 0.9015, 0.7248], ["Hf", 0.1673, 0.8677, 0.834], ["O", 0.2929, 0.9922, 0.8209], ["O", 0.2277, 0.6425, 0.4874], ["O", 0.5425, 0.0553, 0.8062], ["O", 0.6941, 0.4687, 0.764], ["Hf", 0.4812, 0.0226, 0.9402], ["Hf", 0.7833, 0.9107, 0.912], ["O", 0.0723, 0.0903, 0.8041], ["O", 0.8257, 0.1177, 0.5845], ["Hf", 0.8985, 0.5226, 0.5584], ["O", 0.2009, 0.2816, 0.5046], ["O", 0.7849, 0.9145, 0.6769], ["O", 0.7144, 0.6408, 0.5453], ["Hf", 0.4348, 0.6511, 0.8268], ["Si", 0.4557, 0.7234, 0.9235], ["Si", 0.0262, 0.1494, 0.6848], ["Si", 0.8489, 0.3164, 0.7257], ["O", 0.022, 0.2267, 0.8687], ["O", 0.3473, 0.414, 0.468], ["O", 0.7602, 0.9876, 0.8492], ["O", 0.8413, 0.9491, 0.7613], ["O", 0.8098, 0.3896, 0.8769], ["O", 0.2748, 0.7596, 0.6898], ["O", 0.8622, 0.1695, 0.8121], ["Hf", 0.3348, 0.3235, 0.7491], ["Si", 0.5423, 0.6364, 0.6556], ["Hf", 0.7143, 0.2517, 0.5645], ["O", 0.9067, 0.0264, 0.9121], ["O", 0.4582, 0.0784, 0.8798], ["Hf", 0.7214, 0.0741, 0.7951], ["O", 0.2551, 0.9619, 0.6495], ["O", 0.5333, 0.1702, 0.962], ["O", 0.0814, 0.4145, 0.8267], ["O", 0.7315, 0.7649, 0.7388], ["Hf", 0.1823, 0.5375, 0.8018], ["O", 0.688, 0.5107, 0.9421], ["O", 0.068, 0.6912, 0.9692], ["Hf", 0.6265, 0.8055, 0.5492], ["Hf", 0.4061, 0.857, 0.6477], ["O", 0.5272, 0.5059, 0.5684], ["O", 0.9409, 0.3536, 0.5743], ["O", 0.726, 0.9136, 0.5838], ["O", 0.6204, 0.5772, 0.8375], ["O", 0.8402, 0.6793, 0.806], ["O", 0.4942, 0.8536, 0.9014], ["O", 0.5723, 0.1556, 0.5612], ["O", 0.8203, 0.3987, 0.686], ["O", 0.343, 0.1849, 0.701], ["Hf", 0.4671, 0.062, 0.7281], ["O", 0.8956, 0.3838, 0.9654], ["Hf", 0.8445, 0.0023, 0.5256], ["O", 0.4577, 0.7246, 0.5411], ["O", 0.5304, 0.9251, 0.5116], ["O", 0.7271, 0.25, 0.743], ["O", 0.3969, 0.1696, 0.6104], ["O", 0.9729, 0.8723, 0.832], ["Hf", 0.9637, 0.3759, 0.903], ["O", 0.6994, 0.3354, 0.6199], ["O", 0.5438, 0.7106, 0.9626], ["O", 0.8634, 0.371, 0.4675], ["Hf", 0.2617, 0.1369, 0.6453], ["O", 0.728, 0.4194, 0.5384], ["O", 0.511, 0.3339, 0.7363], ["O", 0.0052, 0.7626, 0.7152], ["O", 0.6582, 0.9754, 0.9512], ["O", 0.1449, 0.0813, 0.4625], ["O", 0.5415, 0.7321, 0.6164], ["O", 0.4141, 0.5684, 0.649], ["O", 0.7618, 0.1587, 0.5044], ["Hf", 0.2128, 0.069, 0.767], ["O", 0.3568, 0.0707, 0.5343], ["O", 0.1794, 0.9161, 0.5398], ["O", 0.2208, 0.4848, 0.9398], ["Hf", 0.2078, 0.4787, 0.5074], ["Si", 0.4515, 0.0902, 0.5733], ["Hf", 0.1344, 0.8655, 0.696], ["Hf", 0.4549, 0.2207, 0.8353], ["O", 0.8525, 0.8679, 0.9752], ["O", 0.5769, 0.5433, 0.4873], ["O", 0.4141, 0.9153, 0.9884], ["O", 0.124, 0.004, 0.8775], ["O", 0.8218, 0.7484, 0.8955], ["O", 0.1661, 0.2519, 0.7605], ["O", 0.3385, 0.9594, 0.7385], ["O", 0.2922, 0.2643, 0.8826], ["Si", 0.6294, 0.3425, 0.764], ["Hf", 0.1765, 0.1071, 0.5223], ["O", 0.3949, 0.3835, 0.9671], ["O", 0.3703, 0.3699, 0.8098], ["O", 0.7493, 0.849, 0.5057], ["O", 0.5023, 0.7275, 0.6933], ["O", 0.5128, 0.3553, 0.8829], ["Si", 0.6293, 0.5263, 0.5336], ["Hf", 0.1649, 0.6499, 0.9236], ["O", 0.3292, 0.7888, 0.8493], ["O", 0.101, 0.7582, 0.8807], ["O", 0.0095, 0.6577, 0.5705], ["O", 0.9498, 0.9075, 0.5672], ["O", 0.3726, 0.1647, 0.7794], ["O", 0.4905, 0.9858, 0.673], ["Hf", 0.0209, 0.2698, 0.7993], ["Hf", 0.9451, 0.6859, 0.8597], ["Hf", 0.3556, 0.8724, 0.5361], ["O", 0.2832, 0.7663, 0.593], ["O", 0.9243, 0.3761, 0.7622], ["Hf", 0.6531, 0.466, 0.8852], ["O", 0.3473, 0.8651, 0.4709], ["Hf", 0.9498, 0.0499, 0.852], ["O", 0.2832, 0.0674, 0.9489], ["Hf", 0.4522, 0.9245, 0.8411], ["Hf", 0.6746, 0.6364, 0.7802], ["O", 0.4979, 0.6017, 0.7659], ["O", 0.0711, 0.248, 0.9456], ["Hf", 0.9491, 0.7961, 0.7714], ["O", 0.9131, 0.9366, 0.4698], ["Hf", 0.9957, 0.198, 0.5899], ["O", 0.9272, 0.1983, 0.7155], ["O", 0.0341, 0.859, 0.6396], ["O", 0.6423, 0.9977, 0.7384], ["Hf", 0.094, 0.8046, 0.5819], ["O", 0.1109, 0.2402, 0.6601], ["O", 0.5421, 0.7889, 0.8141], ["O", 0.2603, 0.4885, 0.7406], ["O", 0.1662, 0.153, 0.5877]]}, "structure_after_r2scan": {"lattice_angstrom": [[11.336, 0.0, 0.0], [0.0, 11.336, 0.0], [0.0, 0.0, 31.756]], "sites_fractional": [["Ga", 0.0267, 0.0004, 0.4334], ["Ga", 0.2648, 0.2616, 0.4479], ["Ga", 0.975, 0.4638, 0.4488], ["Ga", 0.2646, 0.7347, 0.4437], ["Ga", 0.4864, 0.945, 0.4545], ["Ga", 0.7811, 0.2361, 0.4515], ["Ga", 0.4851, 0.4743, 0.4436], ["Ga", 0.8029, 0.8043, 0.4478], ["As", 0.1273, 0.3739, 0.4023], ["As", 0.3852, 0.1146, 0.4097], ["As", 0.1353, 0.8531, 0.3976], ["As", 0.3897, 0.62, 0.3983], ["As", 0.6265, 0.3506, 0.4062], ["As", 0.8846, 0.1237, 0.3977], ["As", 0.6343, 0.8737, 0.4036], ["As", 0.8794, 0.6283, 0.4087], ["Ga", 0.0033, 0.2546, 0.3557], ["Ga", 0.2548, 0.0, 0.3596], ["Ga", 0.9963, 0.7421, 0.3567], ["Ga", 0.251, 0.5016, 0.3572], ["Ga", 0.4988, 0.2423, 0.3592], ["Ga", 0.7497, 0.0032, 0.3567], ["Ga", 0.5069, 0.7523, 0.3562], ["Ga", 0.744, 0.4963, 0.3627], ["As", 0.125, 0.125, 0.3124], ["As", 0.375, 0.375, 0.3124], ["As", 0.125, 0.625, 0.3124], ["As", 0.375, 0.875, 0.3124], ["As", 0.625, 0.125, 0.3124], ["As", 0.875, 0.375, 0.3124], ["As", 0.625, 0.625, 0.3124], ["As", 0.875, 0.875, 0.3124], ["Ga", 0.0, 0.0, 0.2677], ["Ga", 0.25, 0.25, 0.2677], ["Ga", 0.0, 0.5, 0.2677], ["Ga", 0.25, 0.75, 0.2677], ["Ga", 0.5, 0.0, 0.2677], ["Ga", 0.75, 0.25, 0.2677], ["Ga", 0.5, 0.5, 0.2677], ["Ga", 0.75, 0.75, 0.2677], ["As", 0.125, 0.375, 0.2231], ["As", 0.375, 0.125, 0.2231], ["As", 0.125, 0.875, 0.2231], ["As", 0.375, 0.625, 0.2231], ["As", 0.625, 0.375, 0.2231], ["As", 0.875, 0.125, 0.2231], ["As", 0.625, 0.875, 0.2231], ["As", 0.875, 0.625, 0.2231], ["Ga", 0.0, 0.25, 0.1785], ["Ga", 0.25, 0.0, 0.1785], ["Ga", 0.0, 0.75, 0.1785], ["Ga", 0.25, 0.5, 0.1785], ["Ga", 0.5, 0.25, 0.1785], ["Ga", 0.75, 0.0, 0.1785], ["Ga", 0.5, 0.75, 0.1785], ["Ga", 0.75, 0.5, 0.1785], ["As", 0.125, 0.125, 0.1339], ["As", 0.375, 0.375, 0.1339], ["As", 0.125, 0.625, 0.1339], ["As", 0.375, 0.875, 0.1339], ["As", 0.625, 0.125, 0.1339], ["As", 0.875, 0.375, 0.1339], ["As", 0.625, 0.625, 0.1339], ["As", 0.875, 0.875, 0.1339], ["Ga", 0.9966, 0.0085, 0.0871], ["Ga", 0.2425, 0.2543, 0.0916], ["Ga", 0.9925, 0.5084, 0.0882], ["Ga", 0.2414, 0.7558, 0.0877], ["Ga", 0.4938, 0.0087, 0.0911], ["Ga", 0.7471, 0.2514, 0.0875], ["Ga", 0.4993, 0.5058, 0.0877], ["Ga", 0.7491, 0.7466, 0.09], ["As", 0.1164, 0.3747, 0.0457], ["As", 0.3698, 0.1384, 0.0478], ["As", 0.1186, 0.888, 0.0403], ["As", 0.3697, 0.6329, 0.0424], ["As", 0.6281, 0.3814, 0.0418], ["As", 0.8658, 0.1284, 0.0375], ["As", 0.6212, 0.8791, 0.0505], ["As", 0.8612, 0.6243, 0.0403], ["Ga", 0.9802, 0.2762, 0.9966], ["Ga", 0.2704, 0.0021, 0.0005], ["Ga", 0.9631, 0.7782, 0.0006], ["Ga", 0.2649, 0.4752, 0.005], ["Ga", 0.4825, 0.2722, 0.0023], ["Ga", 0.7426, 0.9775, 0.9995], ["Ga", 0.4835, 0.7854, 0.0043], ["Ga", 0.7578, 0.4826, 0.9897], ["O", 0.1305, 0.8784, 0.7657], ["Hf", 0.3323, 0.4085, 0.9134], ["O", 0.2642, 0.4947, 0.5613], ["Hf", 0.3792, 0.6239, 0.7193], ["O", 0.6546, 0.5353, 0.6587], ["O", 0.4534, 0.9394, 0.5883], ["O", 0.322, 0.7194, 0.9321], ["O", 0.9477, 0.0745, 0.6444], ["O", 0.1009, 0.0322, 0.7061], ["O", 0.0899, 0.6739, 0.8081], ["O", 0.4957, 0.6385, 0.8832], ["Hf", 0.1532, 0.1464, 0.9061], ["Si", 0.749, 0.4325, 0.6423], ["O", 0.5812, 0.3024, 0.8099], ["O", 0.8424, 0.5068, 0.6147], ["O", 0.2611, 0.5339, 0.8737], ["O", 0.317, 0.6328, 0.7787], ["O", 0.9978, 0.1006, 0.5318], ["O", 0.0054, 0.5351, 0.8932], ["O", 0.0271, 0.4813, 0.5052], ["Hf", 0.8639, 0.9297, 0.6194], ["Hf", 0.3915, 0.596, 0.5805], ["Si", 0.745, 0.8684, 0.7199], ["Hf", 0.1627, 0.8543, 0.8332], ["O", 0.2684, 0.9956, 0.8242], ["O", 0.2235, 0.6328, 0.4855], ["O", 0.5485, 0.0638, 0.796], ["O", 0.6716, 0.4342, 0.7481], ["Hf", 0.472, 0.0353, 0.9347], ["Hf", 0.7717, 0.9009, 0.9112], ["O", 0.0646, 0.0881, 0.8023], ["O", 0.8248, 0.0983, 0.5825], ["Hf", 0.8932, 0.5088, 0.5554], ["O", 0.2034, 0.2707, 0.5036], ["O", 0.7842, 0.8845, 0.6719], ["O", 0.7242, 0.6195, 0.5424], ["Hf", 0.4666, 0.6725, 0.8176], ["Si", 0.4559, 0.743, 0.9161], ["Si", 0.0177, 0.1333, 0.6843], ["Si", 0.8303, 0.2933, 0.7253], ["O", 0.0049, 0.2312, 0.866], ["O", 0.3481, 0.4062, 0.4657], ["O", 0.7558, 0.9614, 0.8465], ["O", 0.8446, 0.9168, 0.7555], ["O", 0.7888, 0.4022, 0.8783], ["O", 0.286, 0.7556, 0.6898], ["O", 0.8503, 0.1458, 0.8083], ["Hf", 0.3125, 0.3131, 0.7436], ["Si", 0.555, 0.6326, 0.6489], ["Hf", 0.7184, 0.2381, 0.5619], ["O", 0.889, 0.0227, 0.9095], ["O", 0.4541, 0.097, 0.8727], ["Hf", 0.7241, 0.0337, 0.7905], ["O", 0.2554, 0.9489, 0.648], ["O", 0.5165, 0.1862, 0.9563], ["O", 0.0808, 0.4122, 0.8161], ["O", 0.7417, 0.7301, 0.7321], ["Hf", 0.2055, 0.5274, 0.8148], ["O", 0.6703, 0.5166, 0.9436], ["O", 0.0654, 0.6962, 0.9689], ["Hf", 0.6289, 0.7887, 0.5454], ["Hf", 0.4131, 0.8525, 0.6462], ["O", 0.5274, 0.4952, 0.5634], ["O", 0.9227, 0.3282, 0.57], ["O", 0.7289, 0.8989, 0.5786], ["O", 0.6352, 0.576, 0.8279], ["O", 0.8608, 0.6507, 0.8005], ["O", 0.4734, 0.8769, 0.8944], ["O", 0.5721, 0.1454, 0.5603], ["O", 0.8114, 0.3692, 0.6831], ["O", 0.3177, 0.1567, 0.7047], ["Hf", 0.4758, 0.0627, 0.7301], ["O", 0.8815, 0.3848, 0.9661], ["Hf", 0.8426, 0.987, 0.5234], ["O", 0.4574, 0.7137, 0.5369], ["O", 0.5339, 0.9137, 0.5104], ["O", 0.7132, 0.2171, 0.7437], ["O", 0.3931, 0.1585, 0.6107], ["O", 0.9696, 0.8621, 0.8286], ["Hf", 0.9411, 0.3728, 0.9037], ["O", 0.6931, 0.3236, 0.6162], ["O", 0.5474, 0.7378, 0.9548], ["O", 0.8558, 0.3702, 0.4622], ["Hf", 0.2551, 0.1228, 0.6442], ["O", 0.7243, 0.4006, 0.5332], ["O", 0.496, 0.2693, 0.7332], ["O", 0.0187, 0.7377, 0.7126], ["O", 0.6478, 0.984, 0.9481], ["O", 0.1452, 0.0764, 0.4606], ["O", 0.5582, 0.723, 0.6088], ["O", 0.4249, 0.5674, 0.6439], ["O", 0.7633, 0.1465, 0.5021], ["Hf", 0.2075, 0.062, 0.7661], ["O", 0.3575, 0.0614, 0.5335], ["O", 0.1798, 0.9038, 0.5362], ["O", 0.2015, 0.484, 0.9505], ["Hf", 0.208, 0.4676, 0.5051], ["Si", 0.4505, 0.0827, 0.573], ["Hf", 0.1362, 0.8502, 0.6922], ["Hf", 0.4304, 0.2487, 0.836], ["O", 0.8424, 0.8658, 0.9734], ["O", 0.5819, 0.5389, 0.4833], ["O", 0.4082, 0.9235, 0.983], ["O", 0.106, 0.9996, 0.8781], ["O", 0.8181, 0.7398, 0.8923], ["O", 0.1486, 0.2455, 0.7544], ["O", 0.3586, 0.9576, 0.751], ["O", 0.2755, 0.266, 0.8841], ["Si", 0.6098, 0.3117, 0.7602], ["Hf", 0.1757, 0.0954, 0.5209], ["O", 0.3815, 0.3827, 0.976], ["O", 0.3352, 0.3925, 0.803], ["O", 0.752, 0.8303, 0.5022], ["O", 0.5151, 0.7271, 0.6854], ["O", 0.4883, 0.3842, 0.8836], ["Si", 0.6315, 0.5111, 0.5293], ["Hf", 0.164, 0.6449, 0.9245], ["O", 0.33, 0.7853, 0.8385], ["O", 0.0953, 0.7545, 0.8825], ["O", 0.0051, 0.6441, 0.5669], ["O", 0.9515, 0.8922, 0.5643], ["O", 0.3484, 0.1727, 0.7874], ["O", 0.4825, 0.9835, 0.6739], ["Hf", 0.0089, 0.2632, 0.7963], ["Hf", 0.9451, 0.677, 0.8584], ["Hf", 0.3569, 0.8633, 0.5347], ["O", 0.2837, 0.7544, 0.5892], ["O", 0.8951, 0.3614, 0.7628], ["Hf", 0.6346, 0.4896, 0.8852], ["O", 0.3488, 0.8583, 0.4694], ["Hf", 0.9407, 0.0361, 0.8498], ["O", 0.272, 0.0743, 0.9459], ["Hf", 0.4376, 0.9454, 0.832], ["Hf", 0.7018, 0.5939, 0.7702], ["O", 0.5271, 0.62, 0.7582], ["O", 0.0527, 0.2437, 0.9449], ["Hf", 0.9651, 0.7746, 0.7688], ["O", 0.9121, 0.9276, 0.467], ["Hf", 0.9909, 0.1813, 0.5891], ["O", 0.9213, 0.1826, 0.7165], ["O", 0.0383, 0.8428, 0.6362], ["O", 0.6426, 0.9618, 0.734], ["Hf", 0.0942, 0.7891, 0.578], ["O", 0.1003, 0.2237, 0.6582], ["O", 0.5461, 0.8194, 0.8097], ["O", 0.3011, 0.4694, 0.7174], ["O", 0.1629, 0.1364, 0.5866]]}, "definitions": "The barrier for holes is the channel's valence edge less the insulator's, and that for electrons is the insulator's conduction edge less the channel's. By our own rule, the glass's valence edge passes over one filled level for every 20 anions, which in oxides usually puts it 0.2 to 0.7 eV under the highest, and with nitrogen can put it further. Its conduction edge passes over up to as many empty levels that are spread over fewer than ten atoms.", "run_times": ["r²SCAN and HSE06 on the channel's crystal in our DFT code (8 atoms): 46 s on 16 vCPUs (Intel Xeon).", "melt, quench and vibrations of the glass with PET-MAD, 6 runs (105 atoms): 2,193 to 2,435 s each on 4 vCPUs (AMD EPYC).", "r²SCAN relaxation of the glass in our DFT code, 6 runs (105 atoms): 224 to 977 s each on 16 vCPUs (AMD EPYC, Intel Xeon).", "levels of the glass in our DFT code, once with HSE06 and twice with dielectric-dependent PBE0, 6 runs (105 atoms): 405 to 776 s each on 16 vCPUs (AMD EPYC, Intel Xeon).", "melt and quench of the insulator on the channel with PET-MAD, 10 runs (235 atoms): 507 to 1,144 s each on 16 vCPUs (AMD EPYC, Intel Xeon).", "r²SCAN relaxation of the stack in our DFT code, 10 runs (235 atoms): 318 to 927 s each on 16 vCPUs (AMD EPYC, Intel Xeon)."]}